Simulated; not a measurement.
{"formula": "YSn2", "space_group": "Cmcm", "property": "shifts of the vibrations at Γ with pressure", "method": {"name": "harmonic modes at Γ, from force constants by perturbation theory in r²SCAN, in cells with 2% less and more volume, with the shape and atoms relaxed", "program": "The DFT code, with our own scripts for the modes and their slopes", "known_error": "In our only test on a metal, Sb, the slope was nearly twice the measured one, while in 14 insulators without moments, half of 62 measured slopes, all under 10 cm⁻¹ per GPa, were met within 0.4."}, "notes": ["A Grüneisen parameter is −d ln ν/d ln V, and a slope is that times the frequency over the bulk modulus, both at zero pressure and 0 K.", "In our tests, two codes' Grüneisen parameters differed by up to 0.15 for lines above 170 cm⁻¹, and mostly by up to 0.4 for those from 90 to 150, and none under 90 was compared. For a line near 90 cm⁻¹ that pressure softens fast, they were −5.9 and −4.4.", "In our tests on 20 non-magnetic metals in r²SCAN, 1.5 times the k-points along each axis changed the highest line's Grüneisen parameter by 3% or less in 18, and by 10 and 14% in the other two.", "The k-points can move a metal's low modes far: in our tests a denser mesh raised one by half in one metal, and made a large imaginary one real in another.", "The values leave out spin–orbit coupling."], "caution": "Some of these results are doubtful; see the notes after them.", "values": {"highest_mode_slope_cm-1_per_GPa": 4.5, "highest_mode_gruneisen_parameter": 1.48, "least_gruneisen_parameter_of_modes_from_50_cm-1": 1.2, "modes": [{"frequency_cm-1": 58, "symmetry": "B1u", "allowed_in": "infrared", "gruneisen_parameter": 2.5, "slope_cm-1_per_GPa": 2.4, "kinetic_energy_and_motion": "Sn 89%"}, {"frequency_cm-1": 58, "symmetry": "B3u", "allowed_in": "infrared", "gruneisen_parameter": 2.1, "slope_cm-1_per_GPa": 2.0, "kinetic_energy_and_motion": "Sn 91%"}, {"frequency_cm-1": 71, "symmetry": "Ag", "allowed_in": "Raman", "gruneisen_parameter": 2.8, "slope_cm-1_per_GPa": 3.3, "kinetic_energy_and_motion": "Sn 100%"}, {"frequency_cm-1": 76, "symmetry": "B1g", "allowed_in": "Raman", "gruneisen_parameter": 1.8, "slope_cm-1_per_GPa": 2.3, "kinetic_energy_and_motion": "Sn 70%, Y 30%"}, {"frequency_cm-1": 77, "symmetry": "B2u", "allowed_in": "infrared", "gruneisen_parameter": 2.2, "slope_cm-1_per_GPa": 2.8, "kinetic_energy_and_motion": "Sn 89%"}, {"frequency_cm-1": 105, "symmetry": "B3g", "allowed_in": "Raman", "gruneisen_parameter": 1.2, "slope_cm-1_per_GPa": 2.0, "kinetic_energy_and_motion": "Y 51%, Sn 49%"}, {"frequency_cm-1": 115, "symmetry": "B1g", "allowed_in": "Raman", "gruneisen_parameter": 2.4, "slope_cm-1_per_GPa": 4.6, "kinetic_energy_and_motion": "Sn 100%"}, {"frequency_cm-1": 121, "symmetry": "Ag", "allowed_in": "Raman", "gruneisen_parameter": 1.4, "slope_cm-1_per_GPa": 2.7, "kinetic_energy_and_motion": "Sn 68%, Y 32%"}, {"frequency_cm-1": 123, "symmetry": "B3g", "allowed_in": "Raman", "gruneisen_parameter": 1.9, "slope_cm-1_per_GPa": 3.9, "kinetic_energy_and_motion": "Sn 93%"}, {"frequency_cm-1": 139, "symmetry": "B2u", "allowed_in": "infrared", "gruneisen_parameter": 1.9, "slope_cm-1_per_GPa": 4.3, "kinetic_energy_and_motion": "Y 61%, Sn 39%"}, {"frequency_cm-1": 149, "symmetry": "Ag", "allowed_in": "Raman", "gruneisen_parameter": 1.8, "slope_cm-1_per_GPa": 4.5, "kinetic_energy_and_motion": "Y 68%, Sn 32%"}, {"frequency_cm-1": 159, "symmetry": "B1u", "allowed_in": "infrared", "gruneisen_parameter": 1.8, "slope_cm-1_per_GPa": 4.8, "kinetic_energy_and_motion": "Y 62%, Sn 38%"}, {"frequency_cm-1": 165, "symmetry": "B1g", "allowed_in": "Raman", "gruneisen_parameter": 1.8, "slope_cm-1_per_GPa": 4.9, "kinetic_energy_and_motion": "Y 70%, Sn 30%"}, {"frequency_cm-1": 181, "symmetry": "B3u", "allowed_in": "infrared", "gruneisen_parameter": 1.68, "slope_cm-1_per_GPa": 5.0, "kinetic_energy_and_motion": "Y 63%, Sn 37%"}, {"frequency_cm-1": 184, "symmetry": "B3g", "allowed_in": "Raman", "gruneisen_parameter": 1.48, "slope_cm-1_per_GPa": 4.5, "kinetic_energy_and_motion": "Sn 58%, Y 42%"}], "bulk_modulus_GPa": 61, "percent_change_of_axes_for_1_percent_of_volume": {"a": 0.25, "b": 0.53, "c": 0.22}}, "structure": {"cell": {"a": 4.394, "b": 16.661, "c": 4.323}, "sites": [["Y", "4c", 0, 0.1009, 0.25], ["Sn", "4c", 0, 0.4396, 0.25], ["Sn", "4c", 0, 0.7486, 0.25]], "relaxed_in": "r²SCAN", "starting_structure": "a calculated one from the Materials Project"}, "ground_state": {"method": "r²SCAN", "program": "dft", "energy_above_hull_meV_per_atom": 0, "magnetic_order": "none"}, "notes_on_the_results": {"notes": ["If it's really a metal, free electrons largely hide the infrared lines.", "A separate calculation of its harmonic spectrum, by frozen waves, found no imaginary mode at its own wavevectors."]}, "run_times": {"this_property": ["r²SCAN relaxation in a fixed cell, 8 runs (6 atoms, 512 k-points): from 6 s (1 step) to 12 s (3 steps) on 16 vCPUs (AMD EPYC), summing to 76 s.", "r²SCAN DFPT Γ-point phonons with their ground state, 3 runs (6 atoms, 512 k-points): 2.7 to 4.4 min each on 16 vCPUs (AMD EPYC), summing to 10 min.", "Together these used 3.1 vCPU-hours."]}}